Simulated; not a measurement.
{"formula": "KNaSmTaO5", "space_group": "P4/nmm", "property": "band gap under pressure", "method": {"name": "r²SCAN, from cells of slightly less and more volume with the shape and atoms relaxed, at 0 K", "program": "our DFT code", "known_error": "In our tests of r²SCAN on nine mostly stiff crystals without moments, the gap's dE/d ln V was on average 1.0 eV from the measured one and its dE/dP 7 meV per GPa, though a soft crystal's error per GPa can be many times that; none of those tests used our PAW files with 4f in the core."}, "notes": ["With 4f held in the core, the band edges are those of the other electrons, and the real crystal may have a 4f level between them.", "The slopes leave out spin–orbit coupling, which can change them.", "The remaining notes are on the crystal's structure and ground state.", "Sm is calculated as trivalent, with its 4f electrons held in the core, so their moment and levels are left out. Its PAW file is pslibrary's, regenerated with an added f projector that was set by agreement with VASP.", "Sm's empty 4f level may really lie below the conduction band, and narrow the gap.", "The gap in r²SCAN is usually too narrow, unless a real 4f level lies inside it.", "The ground state's values with spin–orbit coupling are our DFT code's without it, plus the changes that VASP finds in r²SCAN, since our DFT code can't add it with our PAW files that hold 4f electrons in the core."], "structure": {"origin_choice": 2, "cell": {"a": 5.691, "c": 8.226}, "sites": [["K", "2a", 0.75, 0.25, 0], ["Na", "2c", 0.25, 0.25, 0.2411], ["Sm", "2b", 0.75, 0.25, 0.5], ["Ta", "2c", 0.25, 0.25, 0.7407], ["O", "2c", 0.25, 0.25, 0.9649], ["O", "8j", 0.0187, 0.0187, 0.6693]], "relaxed_in": "r²SCAN", "starting_structure": "a calculated one from the Materials Project"}, "values": {"gap_slope_with_pressure_meV_per_GPa": 14.1, "gap_slope_with_log_volume_eV": -1.18, "least_direct_gap_slope_with_log_volume_eV": -1.19, "hydrostatic_bulk_modulus_GPa": 84.1}, "ground_state": {"method": "r²SCAN", "program": "our DFT code", "energy_above_hull_meV_per_atom": 0, "band_gap_eV": 4.05, "band_gap_with_spin_orbit_eV": 4.04, "magnetic_order_without_4f_moments": "none"}, "notes_on_the_results": {"notes": ["With 2% less and more volume (steps of 0.02 in ln V), and the shape and atoms relaxed, the pressure changes by +1.78 and −1.58 GPa, which is a bulk modulus of 84.1 GPa. Each 1% of volume changes a by 0.25% and c by 0.51%.", "The r²SCAN gap changes by +21 meV when squeezed and by −26 meV when stretched, so dE/d ln V is −1.18 eV and dE/dP is 14.1 meV per GPa.", "The gap stays direct, so the least direct gap has nearly the same slope."]}, "run_times": {"this_property": ["Our DFT code, r²SCAN relaxation in a fixed cell, 5 runs (18 atoms, 150 k-points): from 11 s (2 steps) to 17 s (5 steps) on 16 vCPUs (AMD EPYC), summing to 72 s.", "Our DFT code, r²SCAN single point with band energies, 3 runs (18 atoms, 36 k-points): from 15 s to 16 s (both of those: bands at 16 k-points) on 4 vCPUs (AMD EPYC), summing to 47 s.", "Together these used 22 vCPU-minutes."]}}